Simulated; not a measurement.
{"formula": "RuB2", "space_group": "Pmmn", "property": "dilute substitutional solute", "of": {"solute": "Te"}, "method": {"name": "r²SCAN supercell, relaxed in a fixed cell and corrected for its strain", "program": "dft", "known_error": "In pure non-magnetic metals, plain r²SCAN missed 22 measured heats of solution by 0.13 eV on average and up to 0.5, 32 changes of volume by 0.6 Å³ and up to 3.8, with transition metals' the worst, and 18 bindings with a vacancy by 0.07 eV and up to 0.2, and all three heats at saturation were 0.3 to 0.7 eV too high; no compound was checked."}, "notes": ["One atom of Te took the place of one of B or Ru in a supercell of 72 atoms that repeats every 9.3 Å, and the atoms were relaxed in the fixed cell. Each of two unlike sites was calculated."], "caution": "The crystal's structure or ground state is in some doubt; see the notes after the results.", "structure": {"origin_choice": 2, "cell": {"a": 2.868, "b": 4.642, "c": 4.039}, "sites": [["Ru", "2a", 0.25, 0.25, 0.1534], ["B", "4e", 0.25, 0.0541, 0.6375]], "relaxed_in": "r²SCAN", "starting_structure": "a measured one from the Crystallography Open Database"}, "values": {"replaces": "B", "heat_of_solution_from_its_element_eV": 7.01, "chemical_potential_of_the_replaced_atom_for_that_heat_from_its_element_eV": -0.09, "heat_of_solution_at_saturation_eV": 7.22, "change_of_volume_Å3_per_solute_atom": 18.6}, "ground_state": {"method": "r²SCAN", "program": "dft", "energy_above_hull_meV_per_atom": 0, "magnetic_order": "none"}, "notes_on_the_results": {"notes": ["Its heat of solution on B is 7.01 eV, counted from trigonal Te (space group P3_121). That is for the growth of the host that favours the solute most, with a chemical potential, counted from the element at 0 K, of −0.09 eV for B, in equilibrium with solid Ru₂B₃ from the Materials Project. The heat would be 7.51 eV on Ru, in the growth that favours each. So those differences needn't be site preferences. The Te prefers the site of B to that of Ru by 0.68 eV where the host is grown poorest in B, and the site of B to that of Ru by 0.42 eV where it is poorest in Ru. At saturation the heat on B is 7.22 eV, with chemical potentials, counted from the elements at 0 K, of −0.13 eV for Te and 0.00 eV for B, in equilibrium with solid RuTe₂ from the Materials Project. The higher the heat at saturation, the less dissolves.", "With the Te on B, relaxing moves the nearest atoms: 3 B by 0.31 Å outwards on average; 1 Ru by 0.14 Å outwards. The Te ends 0.18 Å off the site, and as nearest neighbours has 3 B at 2.22 to 2.26 Å and 4 Ru at 2.41 to 2.47 Å. By the cell's stress and the host's bulk modulus, each atom of Te would swell the crystal by 18.6 Å³, or 207% of a mean atom's volume. For the fixed cell's strain, 0.34 eV has been taken off its energy there. For a large misfit, larger cells changed the heats by up to 0.2 eV in our three tests, and may change them by more. This state has no moments, and no run started with one on the solute.", "On Ru the Te would change the volume by +8.5 Å³, and has 8 B at 2.29 to 2.34 Å.", "No site between the atoms was calculated. Each cell was relaxed again after the Te had been pushed 0.3 Å off its place, so that no symmetry could hold it. That gained no more than 0.02 eV. A lower form may still have been missed. Zero-point motion and the entropy of vibrations are left out.", "The remaining notes are on the crystal's structure and ground state.", "Learned potentials relaxed some other structures of this formula and put them higher, and DFT didn't calculate them, so one may still be lower."]}, "run_times": {"this_property": ["Choice of a supercell: 3 s on 16 vCPUs (Intel Xeon).", "r²SCAN single point, 3 runs (6 atoms, 2,880 k-points): 16 to 18 s each on 4 vCPUs (AMD EPYC), summing to 51 s.", "r²SCAN single point, 4 runs (72 atoms): from 39 s (3×3×3 k-mesh, spin-polarised) to 2.2 min (240 k-points) on 16 vCPUs (AMD EPYC), summing to 5.2 min.", "r²SCAN relaxation in a fixed cell, 6 runs (72 atoms, 3×3×3 k-mesh): from 26 s (5 steps) to 65 s (7 steps) on 16 vCPUs (AMD EPYC), summing to 4.6 min.", "Together these used 2.7 vCPU-hours.", "Its runs, timed or not, include those on the perfect crystal, but not any shared ones behind its elements' energies and its competing phases."]}}